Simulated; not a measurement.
{"formula": "K2ScUS4", "space_group": "P2/m", "property": "magnetic ground state among collinear orders", "method": {"name": "r²SCAN", "program": "dft", "known_error": "On compounds of Ce, Yb and the actinides in our tests, it told rightly whether a magnet has a net moment or is an antiferromagnet in 29 of 41, and gave moments to 30 of 43 that have no magnetic order. Its competing phases and elements may have used any of our builds. Put on one zero, their energies agreed within 0.13 meV per atom in nine of ten, but about one magnetic run in fifty ended in another state."}, "notes": ["The moments are spins alone, and a site's is that within a sphere whose radius is about 0.4 of its atom's shortest bond.", "The values with spin–orbit coupling rest on a further run, with no atom moved and the spins started along c. All the others leave it out. A small change in an actinide's spin doesn't show that the coupling matters little.", "The polarisation is averaged over about 0.1 eV.", "A partly filled 5f shell has several states in r²SCAN, and a calculation can end in one that is up to 0.1 eV per atom above the lowest, with another gap and another ranking of the magnetic orders.", "The moments on uranium are the spins alone, without the orbital moment, which opposes the spin and is usually as large or larger. The real moments on uranium, and their order, may be quite different, or they may vanish.", "r²SCAN can give a metal moments that are too large, or that the real one lacks, and can choose the wrong order."], "caution": "Some of these results are doubtful; see the notes after them.", "values": {"magnetic_order": "ferromagnetic", "kind_of_order_is_decided_in_this_method": false, "net_moment_μB_per_formula_unit": 3.0, "magnetisation_T": 0.17, "site_moments_μB": {"Sc": 0.11, "U": 2.44}, "spin_polarisation_at_fermi_level_percent": 87, "with_spin_orbit": {"sizes_of_spin_moments_μB": {"U": 2.29}, "net_spin_moment_μB_per_formula_unit": 2.88}, "without_it_on_the_same_k_points": {"sizes_of_spin_moments_μB": {"U": 2.43}, "net_spin_moment_μB_per_formula_unit": 2.99}, "list_of_orders": [{"order": "parallel spins", "energy_meV_per_magnetic_atom": 0}, {"order": "spins opposed in none of the U–U pairs at 3.97 Å, none at 6.92 Å and half at 7.66 Å", "energy_meV_per_magnetic_atom": 3.6}, {"order": "spins opposed in none of the U–U pairs at 3.97 Å, none at 6.92 Å and all at 7.66 Å", "energy_meV_per_magnetic_atom": 4.2}, {"order": "spins opposed in none of the U–U pairs at 3.97 Å, all at 6.92 Å and all at 7.66 Å", "energy_meV_per_magnetic_atom": 35}, {"order": "spins opposed in all of the U–U pairs at 3.97 Å, all at 6.92 Å and none at 7.66 Å", "energy_meV_per_magnetic_atom": 40}]}, "structure": {"cell": {"a": 6.92, "b": 3.975, "c": 7.658, "beta": 107.37}, "sites": [["K", "1a", 0, 0, 0], ["K", "1e", 0.5, 0.5, 0], ["Sc", "1f", 0, 0.5, 0.5], ["U", "1g", 0.5, 0, 0.5], ["S", "2m", 0.2184, 0, 0.6963], ["S", "2n", 0.2496, 0.5, 0.2969]], "relaxed_in": "r²SCAN", "starting_structure": "a calculated one from the Alexandria database"}, "ground_state": {"method": "r²SCAN", "program": "dft", "energy_above_hull_meV_per_atom": 21}, "notes_on_the_results": {"notes": ["By their coarse meshes of k-points, the list's energies can be several meV off.", "The magnetic order is undecided, since the lowest states are too close to rank with confidence. One of them has opposed spins and no net moment, and the values are for another.", "This is the lowest state found from ten collinear starts. The list's distances and energies, per U, are from rougher runs with fewer k-points, on the structure relaxed from parallel spins. With the full k-points, and relaxed only where that promised a gain, the best other state of short period (spins opposed in none of the pairs at 3.97 Å, none at 6.92 Å and all at 7.66 Å) lies 0.7 meV per U higher. An order that turns over less often, as with two layers up and two down, or unevenly, as with one spin in four, lies closer to parallel spins, at +0.5 meV per U with the full k-points, but isn't counted as the best other state. The list leaves out further states, from +36 up.", "The minority spin has a gap of 2.69 eV, with the Fermi level within 0.05 eV of its upper edge. r²SCAN puts the filled 5f levels of uranium too high and the empty ones too low, which can close a gap, and then makes its magnetic order and spin polarisation unreliable."]}}